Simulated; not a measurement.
{"formula": "CaPd3Zn2", "space_group": "P6/mmm", "property": "plasma frequency and Fermi velocity", "method": {"name": "r²SCAN", "program": "The DFT code and BoltzTraP2 26.3.1", "known_error": "In our tests on 28 metals, its plasma frequencies missed the measured ones by 13% in the median and were mostly too high, most of all in the magnets Fe and FeSn, at 1.7 and 2.6 times the measured."}, "notes": ["BoltzTraP2 interpolated the bands from 952 irreducible k-points. The sums over the Fermi surface are at 300 K, without spin–orbit coupling. The plasma frequency is Drude's, unscreened. All electrons are taken to have one mean free path λ, which isn't calculated. Correlations that make electrons heavier are left out."], "values": {"plasma_frequency_eV": 5.44, "rms_fermi_velocity_1e5_m_per_s": 8.43, "resistivity_times_mean_free_path_1e-16_ohm_m2": 14.9, "lowest_plasma_frequency_eV": 3.72, "highest_plasma_frequency_eV": 7.82, "resistivity_times_mean_free_path_along_best_axis_1e-16_ohm_m2": 8.13, "resistivity_times_mean_free_path_along_worst_axis_1e-16_ohm_m2": 25.5}, "structure": {"cell": {"a": 5.577, "c": 3.927}, "sites": [["Ca", "1a", 0, 0, 0], ["Pd", "3g", 0.5, 0, 0.5], ["Zn", "2c", "1/3", "2/3", 0]], "relaxed_in": "r²SCAN", "starting_structure": "a calculated one from the Alexandria database"}, "ground_state": {"method": "r²SCAN", "program": "dft", "energy_above_hull_meV_per_atom": 9, "magnetic_order": "none"}, "notes_on_the_results": {"notes": ["The plasma frequency is 3.72 eV in the ab plane and 7.82 along c, with a root mean square of 5.44. On their own k-mesh, these sums have 0.28 states per eV and atom at the Fermi level.", "The resistivity times λ is 25.5 × 10⁻¹⁶ Ω m² in the ab plane and 8.13 along c, with a harmonic mean of 14.9."]}, "run_times": {"this_property": ["r²SCAN single point with band energies, 5 runs (6 atoms, 490 k-points): from 16 s (bands at 84 k-points) to 27 s (bands at 320 k-points) on 4 vCPUs (AMD EPYC), summing to 1.7 min.", "r²SCAN single point with band energies, 2 runs (6 atoms, 490 k-points): 8 s (bands at 396 k-points) and 9 s (bands at 952 k-points) on 16 vCPUs (AMD EPYC).", "BoltzTraP2, band interpolation and Boltzmann transport, 4 runs (6 atoms, 4 bands): from 8 s (84 irreducible k-points) to 13 s (952 irreducible k-points) on 4 vCPUs (Intel Xeon), summing to 37 s.", "Together these used 14 vCPU-minutes."]}}